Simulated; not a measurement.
{"fragment": "cod", "formula": "C8H12", "abbreviations": {"cod": "1,5-cyclooctadiene, C8H12"}, "face": "Ir(211)", "about": "Part of a network of reactions for the thermal atomic layer deposition of Ir on itself. The slab was cut from the crystal at rev-vdW-DF2's lattice (a = 3.859 Å), and is 8.5 Å thick, with its lowest 50% of atoms held. It has (111) terraces three atoms wide, between (100) steps. In rev-vdW-DF2's tests of this slab with Cl, CO and an adatom, a finer k-mesh than the energies' moved an energy of adsorption by up to 0.008 eV (0.4%), a wider cell (where the site was the same) by 0.009 eV (0.5%), and more held layers by 0.02 eV (1.2%), where the percentages are of those energies' mean size.", "method": "Plane-wave PAW DFT. rev-vdW-DF2 made the structures and vibrations, from starts that learned potentials proposed, and r²SCAN+rVV10, optB88-vdW and RPBE are single points on those structures. optB88-vdW is close kin to rev-vdW-DF2, so their agreement shows little, and RPBE has no dispersion, so it binds large fragments too weakly. A star marks what is adsorbed. Each fragment is alone in its cell on a clean face, where a film that grows is crowded and rough. Energies are electronic, with no zero-point energy unless they say so. The slab is Ir72, with its lowest 36 atoms held, in a cell of 1.09 nm² by 25 Å, with a dipole correction. Its k-mesh is 2×2 shifted for structures and 3×3 shifted for energies, which are extrapolated from a Gaussian smearing of 0.2 eV. Each energy had a search for lower electronic states. rev-vdW-DF2's also tested for a magnet, and the other methods have spin only where it found one. Free molecules and solids were relaxed in rev-vdW-DF2 too, in cells and meshes of their own, and each method has one cutoff for them and the slab. Atoms count as bonded within 1.22 times the sum of their covalent radii plus 0.1 Å, and hollows of different stacking aren't told apart. Wavenumbers are with the slab held still, so by the reduced mass the stretch of a bond to one of its atoms is too low, by up to about half where that atom is much the lighter.", "search": "The learned potential PET-MAD relaxed 112 starts, which were made by docking it at random sites. It then tried 96 changes to the lowest. Another learned potential relaxed 144 more starts. DFT relaxed 4 of the proposed structures.", "known_errors": ["Against 9 binding energies of H, O and small molecules on Ru, Rh and Ir, derived from measurements, the mean absolute error was 0.33 eV (29% of the mean size) in rev-vdW-DF2, 0.49 (43%) in r²SCAN+rVV10, 0.33 (29%) in optB88-vdW and 0.29 (25%) in RPBE. In rev-vdW-DF2, all of them were too strong. RPBE's error is mostly that of NH₃ and two alkanes, which it binds too weakly or not at all. In rev-vdW-DF2, 7 differences between them of over 0.2 eV (0.61 on average) were 25% off, and 100% had the right sign. So rev-vdW-DF2 missed our pass mark (0.2 eV and 25%, with differences under 50% off and 85% right in sign). Trends between faces are barely tested. No measured case had a halogen, a precursor or a large ligand, or was on Mo or a compound.", "A random 75 early fragments were searched again, about three times as hard and from another seed. In rev-vdW-DF2 that found a state over 0.1 eV lower (3% of a mean formation energy) in 6 of them, by at most 0.8 eV. The larger ones among them had had about 50 to 65 starts on PET-MAD, where later ones have 112."], "first_starts_that_became_something_else_on_PET-MAD": {"cyclo[CCH2CH2CHCHCH2CH2CH]* + H*": 12, "cyclo[CH2CH2CHCHCH2CHCHCH]* + H*": 2, "cyclo[CCH2CHCHCHCH2CH2CH]* + 2 H*": 1}, "adsorption_energy_eV": {"reaction": "cod(g) → cod*", "rev-vdW-DF2": -3.26, "r²SCAN+rVV10": -3.78, "optB88-vdW": -3.17, "RPBE": -1.5, "range": "2.28 eV, 78% of their mean size (0.61 eV without RPBE)", "signs": "agree"}, "formation_energy_eV": {"reaction": "8 CH4(g) → cod* + 10 H2(g)", "rev-vdW-DF2": 4.93, "r²SCAN+rVV10": 5.43, "optB88-vdW": 4.95, "RPBE": 7.8, "range": "2.87 eV, 50% of their mean size (0.50 eV without RPBE)", "signs": "agree"}, "desorption": {"about": "Whole, by detailed balance with an ideal gas, assuming that every collision sticks with no barrier, on 15 sites a nm². It may react sooner. The adsorbate's atoms vibrate harmonically on a rigid slab, with imaginary modes and those under 50 cm⁻¹ raised to that, which understates the entropy of what is loosely bound.", "°C": [200, 300, 400], "rev-vdW-DF2_zero_point_change_on_adsorbing_eV": 0.01, "free_energy_of_adsorption_at_10_Pa_eV": {"rev-vdW-DF2": [-1.82, -1.52, -1.23], "r²SCAN+rVV10": [-2.34, -2.04, -1.75], "optB88-vdW": [-1.73, -1.43, -1.14], "RPBE": [-0.06, 0.24, 0.53]}, "log10_rate_constant_per_s": {"rev-vdW-DF2": [-15.5, -9.5, -5.4], "r²SCAN+rVV10": [-21.0, -14.1, -9.3], "optB88-vdW": [-14.5, -8.7, -4.7], "RPBE": [3.3, 5.9, 7.8], "range": [24.3, 20.0, 17.1], "range_without_RPBE": [6.5, 5.4, 4.6]}}, "in_rev-vdW-DF2": {"bonded": "C to 1 Ir (×4)", "bonds_to_the_slab_Å": {"C1–Ir(s)": [2.18], "C3–Ir(s)": [2.17], "C11–Ir(s)": [2.17], "C13–Ir(s)": [2.19]}, "own_bonds_Å": {"C1–C3": 1.43, "C3–C5": 1.52, "C5–C8": 1.53, "C8–C11": 1.51, "C11–C13": 1.43, "C13–C15": 1.52, "C1–C18": 1.51, "C15–C18": 1.53}, "bader_charge_e": -0.02, "bader_charges_e": {"C1": -0.09, "C3": -0.09, "C5": 0.06, "C8": 0.05, "C11": -0.09, "C13": -0.1, "C15": 0.06, "C18": 0.05}, "work_function_eV": {"clean": 5.53, "with_it": 4.44}, "d_band_centre_of_the_bonded_atoms_when_clean_eV": -1.9, "largest_move_of_a_slab_atom_Å": 0.12, "wavenumbers_cm-1": "64 81 84 168 175 219 235 282 328 355 405 414 472 525 624 662 695 771 796 815 831 840 843 954 955 984 989 1023 1046 1133 1164 1183 1208 1220 1248 1254 1305 1310 1336 1346 1355 1362 1381 1391 1414 1431 1432 1444 2828 2861 2891 2896 2904 2916 2927 2931 2961 2967 2985 2988", "poses_and_their_eV_above_it_on_the_structures_mesh": [["C to 1 Ir (×4)", 0.0], ["C to 1 Ir (×3); C to 2 Ir; H to 1 Ir", 0.29], ["C to 2 Ir (×2); H to 1 Ir; C to 1 Ir (×2)", 0.3], ["C to 1 Ir (×2); C to 2 Ir (×2); H to 1 Ir (×2)", 0.38]], "structure_Å": "C1 0.00 0.00 2.10; H2 -1.09 0.09 2.08; C3 0.69 1.25 2.16; H4 0.02 2.12 2.18; C5 1.99 1.55 2.89; H6 1.91 1.11 3.90; H7 2.02 2.64 3.04; C8 3.34 1.18 2.28; H9 4.12 1.47 3.02; H10 3.53 1.84 1.41; C11 3.67 -0.24 1.87; H12 4.75 -0.34 1.69; C13 3.02 -1.46 2.23; H14 3.71 -2.31 2.33; C15 1.82 -1.62 3.15; H16 2.01 -1.02 4.06; H17 1.82 -2.67 3.49; C18 0.40 -1.35 2.65; H19 0.14 -2.12 1.89; H20 -0.28 -1.55 3.50; Ir(s) 0.61 0.58 0.09; Ir(s) 2.82 -1.11 0.08"}, "run_times": ["a search for a fragment's poses with the learned potential PET-MAD (92 atoms): 566 s on 16 vCPUs (AMD EPYC).", "relaxations with a learned potential, and not DFT (92 atoms): 29 s on one shared H100.", "rev-vdW-DF2 relaxation of a slab, 5 runs (72 to 92 atoms): 37 to 229 s each on 16 vCPUs (AMD EPYC, Intel Xeon).", "rev-vdW-DF2 single point on a slab, with a search for lower electronic states, 3 runs (72 to 92 atoms): 23 to 1,490 s each on 16 vCPUs (AMD EPYC, Intel Xeon).", "r²SCAN+rVV10 single point on a slab, with a search for lower electronic states, 2 runs (72 to 92 atoms): 120 to 186 s each on 16 vCPUs (AMD EPYC).", "optB88-vdW single point on a slab, with a search for lower electronic states, 2 runs (72 to 92 atoms): 48 to 65 s each on 16 vCPUs (AMD EPYC).", "RPBE single point on a slab, with a search for lower electronic states, 2 runs (72 to 92 atoms): 37 to 95 s each on 16 vCPUs (AMD EPYC, Intel Xeon).", "rev-vdW-DF2 force constants of an adsorbate by finite differences in the DFT code, 4 runs (92 atoms): 615 to 1,375 s each on 16 vCPUs (AMD EPYC, Intel Xeon)."]}